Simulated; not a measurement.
{"material": "amorphous Zn₅₁Sn₄₉ oxide", "family": "amorphous oxide semiconductors", "design": {"base": "Sn", "second": "Zn", "second_percent": 51, "third": null, "third_percent": 0, "fourth": null, "fourth_percent": 0}, "nominal_atomic_percent": {"O": 59.84, "Sn": 19.68, "Zn": 20.48}, "method": "One cell of this glass, which learned potentials quenched from the melt and DFT then relaxed. One cell's values scatter about the glass's. Springs kept the hot anions from pairing. So fast a quench leaves more disorder than a real glass has, and the composition may really crystallise or unmix. VASP then calculated the cells in r²SCAN+rVV10 at one k-point, without spin. A cell counts as relaxed if no force is over 0.15 eV/Å. A learned potential proposes how the ions follow a strain or a field, and directions in which it slides are pinned. That can leave one cell's modulus a fifth too high. The moduli are Voigt's averages, an upper bound. Neighbours are counted within 1.32 times the cation's usual distance to its three nearest anions, and their means are over the cations. The mean bond length averages each kind of bond's median. The formation energy is from the elements' crystals and molecules, whose runs had their own cutoff and k-meshes, with no correction. The electrons' responses are plain r²SCAN's. ε∞ is from our DFT code, by perturbation theory on a 3×3×3 mesh, with the cells as VASP had relaxed them. The ions' part of κ is VASP's, with Born charges from a finite field at one k-point. The spectrum is VASP's, of independent electrons on a 3×3×3 mesh, with the empty bands raised by HSE06's shift. Tauc's line is fitted where α is 30,000 to 200,000 per cm, and no gap is given where it ends well below the cells' lowest transitions. The index is at 633 nm, from our DFT code's ε∞, with that spectrum's dispersion.", "check_against_measurements": {"summary": "Against measurements on dense films and bulk glasses of oxides and oxynitrides, this method's mean error, and its root-mean-square error in a change, were: density 1% low and 5% (45 cases); Young's modulus 18% low and 21% (29 cases); index 1% high and 3% (34 cases); dielectric constant κ 3% low and 37% (76 cases); Tauc gap 13% low and 23% (31 cases, and 1 with no value). Over amorphous materials of all sorts, they were 1% high and 2% for 50 bond lengths, and 1% high and 13% for 53 coordination numbers. No formation energy or thermal conductivity was compared. Those cases had ε∞ from VASP's finite field at one k-point, so the index and κ with our DFT code's ε∞ haven't been compared with measurements.", "properties": {"density": {"bar": "met", "least_change_taken_as_resolved": "12%"}, "Young's modulus": {"bar": "missed, with an error in a change of 21% (23% among films), against a bar of 11% and 64% for predicting no change", "least_change_taken_as_resolved": "26%"}, "refractive index": {"bar": "missed, with an error in a change of 4.1% among films, against a bar of 3.5% and 19% for predicting no change", "least_change_taken_as_resolved": "7%"}, "dielectric constant κ": {"bar": "missed, with an error in a change of 37% (45% among films), against a bar of 15% and 90% for predicting no change", "least_change_taken_as_resolved": "57%"}, "mean bond length": {"bar": "missed, with an error in a change of 2.7% among films, against a bar of 2% and 22% for predicting no change", "least_change_taken_as_resolved": "4%"}, "mean coordination number": {"bar": "missed, with an error in a change of 13% (15% among films), against a bar of 10% and 69% for predicting no change", "least_change_taken_as_resolved": "17%"}}}, "atoms_in_the_cell": {"O": 61, "Sn": 20, "Zn": 21}, "density_g_per_cm3": 6.175, "youngs_modulus_gpa": 130.254, "mean_coordination": 5.171, "mean_bond_length_angstrom": 2.036, "formation_energy_ev_per_atom": -1.694, "static_dielectric_constant": 13.808, "refractive_index": 2.117, "bulk_modulus_gpa": 121.863, "shear_modulus_gpa": 49.269, "electronic_dielectric_constant": 4.247, "hse06_gap_between_levels_at_gamma_ev": 2.282, "failures": [], "structure_from_the_learned_potential": {"cubic_cell_side_angstrom": 10.851, "positions_angstrom": {"O": [[2.162, 7.948, 0.362], [7.512, 5.477, 2.904], [2.475, 5.499, 4.993], [7.048, 7.836, 0.947], [6.086, 4.739, 0.933], [4.545, 7.713, 6.523], [1.659, 3.009, 2.709], [1.255, 4.08, 7.761], [3.349, 4.705, 1.218], [8.608, 9.817, 2.489], [9.496, 3.71, 8.38], [8.406, 8.05, 4.556], [10.448, 9.59, 10.362], [0.659, 2.788, 10.396], [10.713, 0.961, 8.322], [2.747, 0.459, 4.189], [9.839, 7.334, 0.909], [0.57, 9.145, 3.212], [4.94, 1.717, 0.59], [6.368, 2.435, 5.272], [4.677, 5.664, 3.541], [0.923, 3.319, 5.316], [5.798, 8.163, 3.386], [3.606, 4.095, 9.648], [6.711, 5.824, 5.878], [5.173, 0.06, 6.248], [7.597, 2.708, 10.426], [10.156, 1.628, 3.275], [3.882, 6.778, 8.917], [5.32, 1.668, 8.455], [9.26, 9.111, 7.127], [9.368, 2.023, 6.116], [8.863, 4.053, 4.908], [6.618, 7.672, 9.161], [3.325, 1.999, 6.63], [1.571, 6.162, 2.597], [6.23, 4.917, 8.661], [1.221, 7.911, 8.462], [7.42, 2.3, 2.527], [0.206, 0.016, 5.346], [9.844, 3.906, 1.689], [2.558, 9.917, 6.901], [6.888, 10.455, 0.108], [5.647, 0.086, 3.492], [4.364, 9.907, 1.054], [9.687, 7.037, 9.049], [3.897, 3.253, 4.36], [1.479, 0.652, 1.047], [0.956, 7.912, 5.72], [4.604, 7.155, 0.705], [8.136, 0.14, 4.985], [8.017, 0.737, 8.093], [9.924, 5.912, 6.333], [10.022, 6.285, 3.554], [4.414, 9.62, 9.027], [3.071, 8.48, 3.896], [9.757, 1.122, 0.288], [4.422, 4.66, 6.778], [8.588, 5.165, 10.651], [2.568, 0.943, 9.385], [1.015, 5.732, 10.508]], "Sn": [[4.48, 1.347, 4.861], [10.513, 7.647, 7.23], [2.632, 3.9, 6.248], [0.207, 2.312, 1.502], [7.195, 9.507, 3.966], [5.475, 8.833, 10.575], [9.582, 0.153, 6.838], [8.31, 2.172, 4.353], [0.404, 7.741, 10.299], [1.788, 9.626, 5.037], [8.177, 7.06, 10.364], [7.86, 3.904, 1.31], [10.253, 3.826, 6.511], [3.093, 6.06, 10.599], [0.63, 0.45, 10.062], [3.837, 0.325, 7.835], [2.841, 4.625, 3.11], [5.533, 6.442, 7.651], [8.372, 6.018, 4.717], [5.912, 6.448, 2.101]], "Zn": [[3.351, 0.611, 0.514], [10.145, 10.579, 3.525], [6.396, 1.203, 9.965], [7.822, 4.211, 9.111], [6.206, 0.839, 1.751], [4.927, 3.535, 8.32], [8.798, 10.28, 0.574], [9.693, 8.08, 2.811], [0.822, 6.432, 4.506], [4.35, 9.477, 2.874], [10.799, 4.487, 9.581], [10.704, 5.63, 1.753], [6.642, 1.198, 6.909], [9.098, 1.864, 9.322], [1.935, 8.102, 2.252], [4.656, 3.552, 0.417], [2.166, 2.94, 9.21], [5.582, 4.372, 5.106], [1.174, 1.736, 4.275], [3.117, 8.281, 7.902], [4.138, 7.064, 4.811]]}}, "structure_relaxed_by_dft": {"cubic_cell_side_angstrom": 10.829, "positions_angstrom": {"O": [[2.17, 7.947, 0.347], [7.5, 5.456, 2.906], [2.489, 5.501, 4.987], [7.053, 7.801, 0.938], [6.102, 4.746, 0.904], [4.563, 7.72, 6.489], [1.664, 3.002, 2.69], [1.244, 4.095, 7.731], [3.389, 4.716, 1.224], [8.568, 9.79, 2.501], [9.448, 3.685, 8.353], [8.372, 8.031, 4.584], [10.418, 9.547, 10.355], [0.597, 2.82, 10.395], [10.71, 0.943, 8.309], [2.741, 0.461, 4.17], [9.815, 7.292, 0.902], [0.562, 9.127, 3.194], [4.94, 1.717, 0.599], [6.367, 2.441, 5.266], [4.688, 5.646, 3.542], [0.93, 3.341, 5.278], [5.791, 8.153, 3.356], [3.573, 4.097, 9.629], [6.735, 5.802, 5.915], [5.162, 0.064, 6.232], [7.58, 2.685, 10.401], [10.128, 1.626, 3.274], [3.873, 6.769, 8.878], [5.311, 1.686, 8.426], [9.25, 9.088, 7.14], [9.378, 2.019, 6.109], [8.861, 4.044, 4.901], [6.624, 7.674, 9.119], [3.306, 1.994, 6.584], [1.582, 6.147, 2.593], [6.181, 4.955, 8.724], [1.219, 7.932, 8.449], [7.414, 2.29, 2.519], [0.204, 0.012, 5.337], [9.825, 3.897, 1.69], [2.552, 9.914, 6.879], [6.868, 10.421, 0.11], [5.635, 0.093, 3.482], [4.33, 9.878, 1.032], [9.676, 6.994, 9.018], [3.907, 3.238, 4.317], [1.48, 0.652, 1.054], [0.974, 7.895, 5.717], [4.608, 7.136, 0.681], [8.11, 0.144, 5.0], [8.001, 0.717, 8.095], [9.921, 5.898, 6.319], [10.005, 6.282, 3.557], [4.418, 9.616, 8.991], [3.063, 8.467, 3.881], [9.74, 1.094, 0.305], [4.431, 4.65, 6.757], [8.612, 5.112, 10.581], [2.557, 0.964, 9.372], [1.017, 5.717, 10.483]], "Sn": [[4.474, 1.344, 4.836], [10.503, 7.622, 7.217], [2.629, 3.903, 6.246], [0.202, 2.293, 1.51], [7.169, 9.484, 3.984], [5.458, 8.815, 10.542], [9.561, 0.15, 6.829], [8.299, 2.174, 4.352], [0.408, 7.707, 10.28], [1.788, 9.612, 5.019], [8.16, 7.017, 10.324], [7.85, 3.883, 1.3], [10.253, 3.822, 6.512], [3.092, 6.045, 10.564], [0.633, 0.417, 10.053], [3.817, 0.346, 7.817], [2.848, 4.606, 3.101], [5.537, 6.452, 7.628], [8.362, 6.001, 4.716], [5.903, 6.433, 2.094]], "Zn": [[3.349, 0.624, 0.498], [10.114, 10.553, 3.526], [6.383, 1.177, 9.924], [7.756, 4.152, 9.033], [6.218, 0.837, 1.743], [4.906, 3.548, 8.319], [8.771, 10.24, 0.582], [9.663, 8.059, 2.797], [0.828, 6.419, 4.5], [4.341, 9.466, 2.857], [10.581, 4.514, 9.722], [10.698, 5.609, 1.78], [6.639, 1.195, 6.893], [9.096, 1.846, 9.316], [1.936, 8.095, 2.234], [4.668, 3.547, 0.392], [2.086, 2.989, 9.21], [5.592, 4.365, 5.087], [1.17, 1.731, 4.28], [3.113, 8.27, 7.861], [4.084, 7.035, 4.806]]}}, "run_times": ["r²SCAN response to a field in our DFT code, 4 runs (100 to 102 atoms): 32 to 38 s each on one H100."]}